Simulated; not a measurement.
{"formula": "LaCo2Cu", "space_group": "R3m", "property": "magnetocrystalline anisotropy and orbital moments", "method": {"name": "r²SCAN with spin–orbit coupling, in the projected form, by second variation, summed by tetrahedra", "program": "dft", "known_error": "On 20 ferromagnetic metals in our tests, given their measured structures and orders, it had the measured easy direction for 16 and the anisotropy constant within a factor of two for 10, but another order can reverse its sign. r²SCAN has no unique form for spins that can tilt. On 60 random magnets with small cells, in the DFT code but with smearing, older PAW data and coarser k-meshes, the spin–orbit part in its multicollinear form, which we trust less, differed from the projected form's by a median of 21%, and had the other sign for 6. In the projected form, second variation came within 10% of self-consistent runs for 56 of the 58 of those that had both."}, "notes": ["The anisotropy is for 0 K, and includes the dipolar energy. We haven't tested the orbital moments against measurements.", "The remaining notes are on the crystal's structure and ground state.", "r²SCAN puts the magnetic metals Cr, Fe and Co too low in energy beside many of their compounds, so one that has been made can seem unstable, most of all where that element is among its competing phases.", "r²SCAN can give a metal moments that are too large, or that the real one lacks, and can choose the wrong order."], "structure": {"cell": {"a": 4.072, "c": 15.093}, "sites": [["La", "3a", 0, 0, 0], ["Co", "3a", 0, 0, 0.193], ["Co", "3a", 0, 0, 0.5116], ["Cu", "3a", 0, 0, 0.8035]], "relaxed_in": "r²SCAN", "starting_structure": "a calculated one from the Alexandria database"}, "values": {"anisotropy_constant_MJ_per_m3": -0.93, "anisotropy_energy_meV_per_magnetic_atom": -0.21, "easy_plane_at_right_angles_to": "c", "direction_is_clear_of_the_k_point_error": true, "orbital_moments_μB": {"spins along c": {"La": -0.011, "Co1": 0.064, "Co2": 0.074, "Cu": 0.003}, "spins along a": {"La": -0.004, "Co1": 0.074, "Co2": 0.088, "Cu": 0.004}}}, "ground_state": {"method": "r²SCAN", "program": "dft", "energy_above_hull_meV_per_atom": 70, "magnetic_order": "antiferromagnetic"}, "notes_on_the_results": {"notes": ["In the calculated order, spins are parallel out to 4.71 Å, and opposed in all of the Co1–Co2 pairs at 4.81 Å and in all of the Co1–Co1 pairs at 5.55 Å. An element's sites are numbered as they come in the structure. The real crystal's pattern can be another.", "Spin–orbit coupling is added to the collinear state by second variation. In r²SCAN the spin moments within atomic spheres are La ±0.07, Co1 ±1.66, Co2 ±1.85 μB.", "The spins lie in the plane at right angles to c. Along c they cost 0.210 meV per magnetic atom more, so K = −0.93 MJ/m³, to within about 0.05 from the k-points and how they are summed.", "In meV per magnetic atom, the energy along a less that along c is made of −0.183 from spin–orbit coupling in second variation with smearing, +0.021 from removing the smearing and −0.049 from the dipolar fields between the atoms (without a sample's shape). Half the change in each element's spin–orbit energy is La −0.051, Co −0.117, Cu −0.009. That splits what two elements cause together equally between them, and would add up to the first part if second order were exact.", "Orbital moments are means over a site's atoms, projected on orthogonalised (Löwdin) atomic orbitals, in second variation, and positive where parallel to the atom's spin.", "The dipolar part is summed over the spin density of the run without spin–orbit coupling. It leaves out each atom's field on itself, taking an atom to be all the points that lie nearest to it. With touching spheres as the atoms, it would be −0.053 meV per magnetic atom, in place of −0.049.", "In its projected form, r²SCAN sees the spin density only along the direction that is being tested, so a tilt of the spins away from that direction has no exchange field.", "The finest k-mesh has 3,136 points. The directions' energies are summed on it by tetrahedra, which have no smearing but converge more slowly with the k-mesh. The density, the spin and orbital moments and the elements' shares have a Gaussian smearing of 0.1 eV. The PAW data and the cutoff, of 561 eV, are the defaults of the DFT code."]}, "run_times": {"this_property": ["r²SCAN single point (8 atoms, 392 k-points, spin-polarised): 49 s on 4 vCPUs (Intel Xeon).", "NumPy and SciPy, dipolar sum over the spin density: 5 s on 4 vCPUs (Intel Xeon).", "r²SCAN single point with force-theorem magnetic anisotropy, continued from the converged state, 2 runs (8 atoms, 392 k-points, spin-polarised): 2.6 min and 12 min (3,136-point k-mesh for the non-self-consistent bands) on 4 vCPUs (Intel Xeon).", "Together these used 61 vCPU-minutes."]}}